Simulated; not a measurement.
{"conductor": "RuAl (CsCl type)", "boundary": "Σ3 (112)[1-10] symmetric tilt boundary", "disorientation_deg": 60.0, "guest": "Ag in place of Ru", "series": ["The resistance that guests add to the Σ3 (112)[1-10] symmetric tilt boundary of RuAl (CsCl type)", "The resistance that Ag adds to conductors' grain boundaries"], "method": "Landauer transmission at zero bias between two semi-infinite perfect crystals, from plane-wave PAW DFT in our DFT code, in r²SCAN, PBEsol and LAK (the meta-GGA of Lebeda, Aschebrock and Kümmel), all on one structure. The junction's potential comes from a slab of 78 atoms, with about 15 Å or more of each crystal, k-points that span 38 Å or more, a Gaussian smearing of 0.1 eV and no search for lower electronic states. Each crystal's potential comes from a bulk run of its own. The plane waves fade out smoothly around 450 eV in r²SCAN, 360 eV in PBEsol and 570 eV in LAK. The conductance per area, G, is averaged over the electrons' energies at 300 K, with the atoms at rest, and is summed over 819 inequivalent k-points in r²SCAN, which the program refined. With G₁ and G₂ the perfect crystals' ballistic conductances, the specific resistance is 1/G − (1/G₁ + 1/G₂)/2, a formula that takes the arriving electrons' directions to be randomised. 1 fΩ m² is 10⁻¹⁵ Ω m². Those sizes and methods are of the cell with 4.59 guests per nm². The clean boundary has the same cutoffs, in its own repeat.", "structure_found_by": "The clean boundary is flat, ordered and at 0 K. 1,492 trials on interatomic potentials, ranked by the learned potential PET-MAD, proposed its forms, at the crystal's own composition. r²SCAN relaxed the best in a periodic bicrystal, whose boundaries are about 14 Å apart, and this is the lowest that ended soundly, or the simplest that ties with it. It was then set between two perfect crystals at r²SCAN's lattice, which were held at the offset of that bicrystal's grains, and r²SCAN relaxed the 18 Å between them again, in a slab with about 7 Å or more of each. At 1.15 guests per nm², a learned potential proposed the guest's sites, r²SCAN relaxed 3 of them, and the lowest sound one was taken. Each denser cell starts from that site in a smaller repeat, with no new search, so it needn't be the lowest form at its coverage, and whether it would form wasn't calculated. Every cell was relaxed as a bicrystal with guests at one of its two boundaries, whose grains could part and slide, and then between perfect crystals as the clean one was. The guests are an ordered array, and not a random one. The dilute guest had no moment over 0.1 μB, so no cell has spin.", "tests": "On 15 ordered grain boundaries in 11 conductors, 25 Å of each crystal in the slab changed the resistance by at most 0.5%. Relaxing a region about 10 Å thicker around each of those boundaries changed its resistance by at most 2%. As a second code, SIESTA with TBtrans repeated 200 of our smaller ordered boundaries in PBEsol, on the same structures and by the same formula. Of those, 95 had a guest, and 183 were drawn at random. It gave no result on 2 more. Our DFT code's whole resistance differed from SIESTA's by a median 1.3%, and by at most 20%. In seven null tests, in which the guest was the host's own atom in a shaken supercell, the resistance came within 1.5% of the clean boundary's, and our margin for a real change is twice that. Without the refined run, what the guests add in the main method moved by a median 0.2% of the clean boundary's resistance, and by at most 3%, in 51 cells of 19 cases. A null test at copper's coherent twin was then 3.6% off, so without that run the margin is 7% at a boundary that reflects under a tenth.", "lab_check": "We found no usable measurement of what a known amount of an impurity adds to a boundary's resistance. On elemental metals' clean boundaries this method missed its lab check, as in earlier studies, since real polycrystals resisted up to several times as much.", "the_dilute_site": {"about": "In r²SCAN, PBEsol and RPBE, on r²SCAN's structures, scaled to each method's lattice, at a fixed length and at 0 K. A negative energy favours the boundary over the guest's lowest such site in the bulk. In 20 tests, twice the area moved such an energy by about 0.04 eV on average (3 to 6% of the mean size), and by 0.2 eV at most. The lab check above isn't of these energies.", "sort": "in place of Ru", "distance_from_the_boundary's_plane_A": 0.0, "segregation_energy_eV": {"r²SCAN": -0.01, "PBEsol": -0.07, "RPBE": -0.08}}, "by_coverage": [{"guests_per_nm2": 1.15, "guests'_spacing_along_their_rows_and_between_those_A": [9.9, 8.8], "doubts": ["Some of these results are doubtful; see the notes after them."], "results": {"r²SCAN": {"specific_resistance_fOhm_m2": 0.691, "conductance_per_fOhm_m2": 0.7013, "perfect_crystal's_ballistic_conductance_per_fOhm_m2": 1.36, "percent_of_channels_reflected": 48.5, "program's_estimate_of_the_k_sum's_error_in_the_conductance_percent": 0.8}, "PBEsol": {"specific_resistance_fOhm_m2": 0.662, "conductance_per_fOhm_m2": 0.7172, "perfect_crystal's_ballistic_conductance_per_fOhm_m2": 1.37, "percent_of_channels_reflected": 47.5, "program's_estimate_of_the_k_sum's_error_in_the_conductance_percent": 0.8}, "LAK": {"specific_resistance_fOhm_m2": 0.731, "conductance_per_fOhm_m2": 0.6827, "perfect_crystal's_ballistic_conductance_per_fOhm_m2": 1.36, "percent_of_channels_reflected": 49.9, "program's_estimate_of_the_k_sum's_error_in_the_conductance_percent": 0.6}}, "clean_boundary's_specific_resistance_fOhm_m2": {"r²SCAN": 0.655, "PBEsol": 0.622, "LAK": 0.697}, "added_resistance_fOhm_m2": {"r²SCAN": 0.036, "PBEsol": 0.04, "LAK": 0.034}, "added_as_percent_of_the_clean": {"r²SCAN": 5, "PBEsol": 6, "LAK": 5}, "agreement": "All 3 methods with a value have it raise the resistance, by 5% to 6%.", "in_r²SCAN": {"guest's_neighbours_within_1.25_times_its_shortest_bonds_A": {"Al": [2.65, 2.67, 2.71, 2.71, 2.76, 2.76, 2.76, 2.76], "Ru": [2.96, 2.96, 2.96, 2.96, 3.03, 3.03]}, "widening_over_the_clean_boundary_A": 0.03, "grains'_slide_from_the_start_A": 0.0, "largest_change_in_a_distance_under_3.5_A_from_the_start_A": 0.01, "guest's_Bader_charge_e": -0.98}, "notes_on_the_results": {"doubts": ["In r²SCAN and PBEsol and LAK this cell or the clean one lacks the second, refined self-consistent run, so their difference is less sure."]}}, {"guests_per_nm2": 2.29, "guests'_spacing_along_their_rows_and_between_those_A": [6.7, 6.5], "doubts": ["Some of these results are doubtful; see the notes after them."], "results": {"r²SCAN": {"specific_resistance_fOhm_m2": 0.803, "conductance_per_fOhm_m2": 0.6518, "perfect_crystal's_ballistic_conductance_per_fOhm_m2": 1.37, "percent_of_channels_reflected": 52.3, "program's_estimate_of_the_k_sum's_error_in_the_conductance_percent": 0.6}, "PBEsol": {"specific_resistance_fOhm_m2": 0.765, "conductance_per_fOhm_m2": 0.6683, "perfect_crystal's_ballistic_conductance_per_fOhm_m2": 1.37, "percent_of_channels_reflected": 51.1, "program's_estimate_of_the_k_sum's_error_in_the_conductance_percent": 0.6}, "LAK": {"specific_resistance_fOhm_m2": 0.853, "conductance_per_fOhm_m2": 0.6304, "perfect_crystal's_ballistic_conductance_per_fOhm_m2": 1.36, "percent_of_channels_reflected": 53.8, "program's_estimate_of_the_k_sum's_error_in_the_conductance_percent": 0.6}}, "clean_boundary's_specific_resistance_fOhm_m2": {"r²SCAN": 0.655, "PBEsol": 0.622, "LAK": 0.697}, "added_resistance_fOhm_m2": {"r²SCAN": 0.148, "PBEsol": 0.143, "LAK": 0.156}, "added_as_percent_of_the_clean": {"r²SCAN": 23, "PBEsol": 23, "LAK": 22}, "agreement": "All 3 methods with a value have it raise the resistance, by 22% to 23%.", "in_r²SCAN": {"guest's_neighbours_within_1.25_times_its_shortest_bonds_A": {"Al": [2.66, 2.67, 2.72, 2.72, 2.76, 2.76, 2.76, 2.76], "Ru": [2.97, 2.97, 2.97, 2.97, 3.02, 3.02]}, "widening_over_the_clean_boundary_A": 0.06, "grains'_slide_from_the_start_A": 0.0, "largest_change_in_a_distance_under_3.5_A_from_the_start_A": 0.08, "guest's_Bader_charge_e": -0.99}, "notes_on_the_results": {"doubts": ["In r²SCAN and PBEsol and LAK this cell or the clean one lacks the second, refined self-consistent run, so their difference is less sure."]}}, {"guests_per_nm2": 4.59, "guests'_spacing_along_their_rows_and_between_those_A": [4.2, 5.2], "doubts": ["Some of these results are doubtful; see the notes after them."], "results": {"r²SCAN": {"specific_resistance_fOhm_m2": 0.944, "conductance_per_fOhm_m2": 0.5969, "perfect_crystal's_ballistic_conductance_per_fOhm_m2": 1.37, "percent_of_channels_reflected": 56.3, "program's_estimate_of_the_k_sum's_error_in_the_conductance_percent": 0.6}, "PBEsol": {"specific_resistance_fOhm_m2": 0.876, "conductance_per_fOhm_m2": 0.6223, "perfect_crystal's_ballistic_conductance_per_fOhm_m2": 1.37, "percent_of_channels_reflected": 54.5, "program's_estimate_of_the_k_sum's_error_in_the_conductance_percent": 0.6}, "LAK": {"specific_resistance_fOhm_m2": 1.01, "conductance_per_fOhm_m2": 0.5732, "perfect_crystal's_ballistic_conductance_per_fOhm_m2": 1.36, "percent_of_channels_reflected": 58.0, "program's_estimate_of_the_k_sum's_error_in_the_conductance_percent": 0.6}}, "clean_boundary's_specific_resistance_fOhm_m2": {"r²SCAN": 0.655, "PBEsol": 0.622, "LAK": 0.697}, "added_resistance_fOhm_m2": {"r²SCAN": 0.289, "PBEsol": 0.254, "LAK": 0.315}, "added_as_percent_of_the_clean": {"r²SCAN": 44, "PBEsol": 41, "LAK": 45}, "agreement": "All 3 methods with a value have it raise the resistance, by 41% to 45%.", "in_r²SCAN": {"guest's_neighbours_within_1.25_times_its_shortest_bonds_A": {"Al": [2.58, 2.59, 2.74, 2.74, 2.74, 2.74, 2.76, 2.76], "Ru": [2.98, 2.98, 2.98, 2.98, 3.07, 3.07]}, "widening_over_the_clean_boundary_A": 0.15, "grains'_slide_from_the_start_A": 0.01, "largest_change_in_a_distance_under_3.5_A_from_the_start_A": 0.08, "guest's_Bader_charge_e": -1.13}, "notes_on_the_results": {"doubts": ["In r²SCAN and PBEsol and LAK this cell or the clean one lacks the second, refined self-consistent run, so their difference is less sure."]}}], "the_boundary": {"about": "In r²SCAN, for the clean boundary in the periodic bicrystal. A bond joins unlike atoms within 3.23 Å. An atom is disturbed if its neighbours lie, as a root mean square, over a tenth of the shortest bond from their places in either grain.", "lattice_constants_A": [2.983, 2.983, 2.983], "energy_J_m2": 0.633, "excess_volume_A3_per_A2": 0.14, "repeat's_area_A2": 21.8, "the_boundary's_plane_is": "a mirror", "disturbed_atoms_per_nm2": 27.5, "net_bonds_missing_per_nm2": 9.2, "shortest_distances_A": {"bicrystal": {"Al–Al": 2.72, "Al–Ru": 2.53, "Ru–Ru": 2.51}, "bulk": {"Al–Al": 2.98, "Al–Ru": 2.58, "Ru–Ru": 2.98}}}, "structure_at_4.59_guests_per_nm2": {"guest's_place_among_the_atoms_between_counted_from_0": 14, "repeat_in_the_plane_A": [[4.2186, 0.0, 0.0], [0.0, 5.1668, 0.0]], "lower_crystal": {"fills_the_heights_below_A": 4.331, "vectors_A": [[4.2186, 0.0, 0.0], [0.0, 5.1668, 0.0], [-2.1093, 1.7223, 1.2178]], "atoms_A": [["Ru", 3.164, 1.722, 6.158], ["Al", 3.164, 2.583, 8.593]]}, "atoms_between_A": [["Al", 1.055, 2.577, 4.939], ["Ru", 1.055, -0.004, 4.937], ["Al", 3.164, 4.3, 6.157], ["Ru", 3.164, 1.717, 6.161], ["Al", 1.055, 0.846, 7.371], ["Ru", 1.055, 3.43, 7.375], ["Ru", 3.164, 5.151, 8.584], ["Al", 3.164, 2.58, 8.619], ["Ru", 1.055, 1.714, 9.798], ["Al", 1.055, 4.304, 9.807], ["Al", 3.164, 0.875, 10.972], ["Ru", 3.164, 3.487, 11.112], ["Al", 1.055, 2.613, 12.112], ["Ru", 1.055, 0.028, 12.322], ["Ag", 3.164, 1.69, 13.604], ["Al", 3.164, 4.281, 13.605], ["Ru", 1.055, 0.03, 14.887], ["Al", 1.055, 2.615, 15.097], ["Ru", 3.164, 3.489, 16.097], ["Al", 3.164, 0.877, 16.237], ["Al", 1.055, 4.307, 17.402], ["Ru", 1.055, 1.716, 17.411], ["Al", 3.165, 2.583, 18.59], ["Ru", 3.165, -0.013, 18.626], ["Ru", 1.055, 3.433, 19.834], ["Al", 1.055, 0.85, 19.838], ["Al", 3.165, 4.304, 21.052], ["Ru", 3.165, 1.721, 21.048], ["Al", 1.055, 2.581, 22.27], ["Ru", 1.055, 0.0, 22.273]], "upper_crystal": {"fills_the_heights_above_A": 22.878, "vectors_A": [[-4.2186, 0.0, 0.0], [0.0, -5.1668, 0.0], [2.1093, -1.7223, 1.2178]], "atoms_A": [["Ru", 3.165, 1.727, 21.051], ["Al", 3.165, 0.865, 23.487]]}}, "notes_on_the_results": {"doubts": ["In r²SCAN the guest hardly binds to this boundary, if at all, so it wouldn't gather there. Its site lies 0.0 Å from the plane."]}, "run_times": ["r²SCAN relaxation between two leads, in our DFT code (54 atoms): 11 s on one H200.", "r²SCAN relaxation of a bicrystal and its third vector, in our DFT code, 2 runs (88 to 176 atoms): 46 to 70 s each on 32 vCPUs (AMD EPYC).", "r²SCAN relaxation of a bicrystal and its third vector, in our DFT code, 2 runs (88 to 176 atoms): 8 to 10 s each on one H200.", "r²SCAN relaxation between two leads, in our DFT code, 3 runs (54 to 216 atoms): 41 to 134 s each on 32 vCPUs (AMD EPYC, Intel Xeon).", "r²SCAN transmission in our DFT code (312 atoms): 188 s on one H100.", "PBEsol transmission in our DFT code (312 atoms): 206 s on one H100.", "LAK transmission in our DFT code (312 atoms): 292 s on one H100.", "r²SCAN transmission in our DFT code, 3 runs (78 to 156 atoms): 172 to 1,972 s each on 32 vCPUs (AMD EPYC, Intel Xeon).", "PBEsol transmission in our DFT code, 3 runs (78 to 156 atoms): 253 to 725 s each on 32 vCPUs (AMD EPYC, Intel Xeon).", "LAK transmission in our DFT code, 3 runs (78 to 156 atoms): 343 to 1,170 s each on 32 vCPUs (AMD EPYC, Intel Xeon).", "r²SCAN relaxation of a bicrystal and its third vector, in our DFT code, 2 runs (44 atoms): 29 to 40 s each on 16 vCPUs (AMD EPYC)."]}